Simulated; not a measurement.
{"formula": "Ba2Pt2Ag", "space_group": "Immm", "property": "plasma frequency and Fermi velocity", "method": {"name": "r²SCAN", "program": "The DFT code and BoltzTraP2 26.3.1", "known_error": "In our tests on 28 metals, its plasma frequencies missed the measured ones by 13% in the median and were mostly too high, most of all in the magnets Fe and FeSn, at 1.7 and 2.6 times the measured."}, "notes": ["BoltzTraP2 interpolated the bands from 258 irreducible k-points. The sums over the Fermi surface are at 300 K, without spin–orbit coupling. The plasma frequency is Drude's, unscreened. All electrons are taken to have one mean free path λ, which isn't calculated. Correlations that make electrons heavier are left out."], "values": {"plasma_frequency_eV": 3.43, "rms_fermi_velocity_1e5_m_per_s": 6.18, "resistivity_times_mean_free_path_1e-16_ohm_m2": 27.9, "lowest_plasma_frequency_eV": 2.15, "highest_plasma_frequency_eV": 4.4, "resistivity_times_mean_free_path_along_best_axis_1e-16_ohm_m2": 20.9, "resistivity_times_mean_free_path_along_worst_axis_1e-16_ohm_m2": 57.5}, "structure": {"cell": {"a": 4.844, "b": 5.736, "c": 9.483}, "sites": [["Ba", "4i", 0, 0, 0.3059], ["Pt", "4g", 0, 0.2531, 0], ["Ag", "2b", 0, 0.5, 0.5]], "relaxed_in": "r²SCAN", "starting_structure": "a calculated one from the Alexandria database"}, "ground_state": {"method": "r²SCAN", "program": "dft", "energy_above_hull_meV_per_atom": 28, "magnetic_order": "none"}, "notes_on_the_results": {"notes": ["The plasma frequency is 4.40 eV along b, 3.37 along a and 2.15 along c, with a root mean square of 3.43. On their own k-mesh, these sums have 0.31 states per eV and atom at the Fermi level.", "The resistivity times λ is 20.9 × 10⁻¹⁶ Ω m² along b, 23.8 along a and 57.5 along c, with a harmonic mean of 27.9."]}, "run_times": {"this_property": ["r²SCAN single point with band energies, 2 runs (5 atoms, 384 k-points): 15 s (bands at 102 k-points) and 24 s (bands at 258 k-points) on 4 vCPUs (AMD EPYC).", "r²SCAN single point with band energies (5 atoms, 384 k-points, bands at 320 k-points): 12 s on 16 vCPUs (AMD EPYC).", "BoltzTraP2, band interpolation and Boltzmann transport, 2 runs (5 atoms, 3 bands): 5 s (102 irreducible k-points) and 6 s (258 irreducible k-points) on 4 vCPUs (AMD EPYC).", "Together these used 6.5 vCPU-minutes."]}}